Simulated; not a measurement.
{"formula": "Rb2MgUTe4", "space_group": "P2/m", "property": "Bader charges", "method": {"name": "r²SCAN+rVV10, with Bader's analysis of the density", "program": "our DFT code", "known_error": "In our tests on over 100 crystals, our DFT code's and VASP's mean charges of an element differed by 0.01 e in the median, and by about 0.3 e at most, in perchlorates, where our DFT code's match a calculation with all the electrons."}, "notes": ["Sites are numbered by element in the order of the structure's list, and are given only where an element's atoms differ by 0.05 e or more.", "A Bader charge is not an oxidation state: in a salt it's usually smaller, and in an alloy it also counts how the atoms share the space.", "Our own script averages the atoms' charges, and gives any maximum of the density on a bond between two like atoms of a non-metal or metalloid to those atoms.", "Electrons between the atoms, as in an electride, count as an atom's unless the density has a maximum there.", "The values leave out spin–orbit coupling.", "The remaining notes are on the crystal's structure and ground state.", "A partly filled 5f shell has several states in r²SCAN, and a calculation can end in one that is up to 0.1 eV per atom above the lowest, with another gap and another ranking of the magnetic orders. In our tests, r²SCAN's volumes for metals with moments on uranium ran from 4% too small to 7% too large.", "DFT can miss strong correlation in the 5f bands of uranium, so the real states at the Fermi level may be quite different.", "r²SCAN+rVV10 can give a metal moments that are too large, or that the real one lacks, and can choose the wrong order."], "caution": "The crystal's structure or ground state is in some doubt; see the notes after the results.", "structure": {"cell": {"a": 7.643, "b": 4.489, "c": 8.821, "beta": 107.52}, "sites": [["Rb", "1a", 0, 0, 0], ["Rb", "1e", 0.5, 0.5, 0], ["Mg", "1f", 0, 0.5, 0.5], ["U", "1g", 0.5, 0, 0.5], ["Te", "2m", 0.2269, 0, 0.6915], ["Te", "2n", 0.2653, 0.5, 0.2977]], "relaxed_in": "r²SCAN+rVV10", "starting_structure": "a calculated one from the Alexandria database"}, "values": {"mean_charges_e": {"Rb": 0.77, "Mg": 1.65, "U": 1.79, "Te": -1.25}, "charges_of_unlike_sites_e": {"Te1": -1.3, "Te2": -1.19}, "mean_basin_volumes_Å3": {"Rb": 29.8, "Mg": 7.3, "U": 23.0, "Te": 49.7}}, "ground_state": {"method": "r²SCAN+rVV10", "program": "our DFT code", "energy_above_hull_meV_per_atom": 27, "magnetic_order": "ferromagnetic", "kind_of_order_is_decided_in_this_method": false}, "notes_on_the_results": {"notes": ["The remaining notes are on the crystal's structure and ground state.", "The ground state's moments on uranium are the spins alone, without the orbital moments that spin–orbit coupling brings. The real moments on uranium, and their order, may be quite different, and in many such metals they vanish.", "The magnetic order is undecided, since the lowest states are too close to rank with confidence."]}, "run_times": {"this_property": ["Our DFT code, r²SCAN+rVV10 single point with Bader charges (8 atoms, 320 k-points, spin-polarised): 2.1 min on 16 vCPUs (Intel Xeon)."]}}